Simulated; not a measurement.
{"formula": "Mg2PuIrO8", "space_group": "Cmmm", "property": "altermagnetism and spin splitting", "method": {"name": "r²SCAN", "program": "dft", "known_error": "Its classing of a given order agreed with a second analysis for all 137 antiferromagnets in our tests, so it is as sure as the calculated order and structure."}, "notes": ["The values leave out spin–orbit coupling.", "The remaining notes are on the crystal's structure and ground state.", "A partly filled 5f shell has several states in r²SCAN, and a calculation can end in one that is up to 0.1 eV per atom above the lowest, with another gap and another ranking of the magnetic orders.", "The moments on plutonium are the spins alone, without the orbital moment, which opposes the spin and is usually as large or larger. The real moments on plutonium, and their order, may be quite different, or they may vanish.", "r²SCAN puts the filled 5f levels of plutonium too high and the empty ones too low, so the real gap may be much wider than r²SCAN's, as it was by 1.5 to 2 eV in our tests of three dioxides.", "The ground state's two gaps alone don't show whether spin–orbit coupling has inverted the bands.", "The magnetic orders were compared without spin–orbit coupling, which is strong on Ir, and can change which is lowest.", "r²SCAN can choose the wrong magnetic order, or give one to a crystal that really has none."], "values": {"is_altermagnet": false, "largest_spin_moment_within_a_sphere_μB": 1.31}, "structure": {"cell": {"a": 6.492, "b": 6.816, "c": 6.223}, "sites": [["Mg", "4k", 0, 0, 0.2636], ["Pu", "2b", 0.5, 0, 0], ["Ir", "2c", 0.5, 0, 0.5], ["O", "4g", 0.2064, 0, 0], ["O", "4h", 0.2121, 0, 0.5], ["O", "8n", 0, 0.3055, 0.26]], "relaxed_in": "r²SCAN", "starting_structure": "a calculated one from the Alexandria database"}, "ground_state": {"method": "r²SCAN", "program": "dft", "energy_above_hull_meV_per_atom": 37, "magnetic_order": "antiferromagnetic"}, "notes_on_the_results": {"notes": ["In the calculated order, spins are opposed in all of the Ir–Pu pairs at 3.11 Å. The real crystal's pattern can be another.", "It isn't an altermagnet, since a translation takes one spin's atoms to the other's, which makes the two spins' bands the same at every k-point. None of the orders that were searched is one."]}}